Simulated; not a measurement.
{"material": "amorphous Sc₁O₁.₂₉N₀.₁₄ on InAlAs₂", "family": "amorphous insulators on silicon, germanium and other cubic channels", "design": {"channel": "InAlAs2", "host": "Sc", "guest": null, "share": 0.3, "nitrogen": 0.1}, "what": "one periodic stack of amorphous Sc₁O₁.₂₉N₀.₁₄ and InAlAs₂(001), with two interfaces", "formula": "Al24In24Sc62As40N10O90", "method": "A stack is periodic, with two abrupt interfaces on InAlAs₂(001), and has no native oxide, interlayer, hydrogen or fixed charge. Both of the channel's faces end in Al and In. The insulator has just enough extra anions to take the electrons of the faces' cut bonds. The channel is an unstrained, ordered cell of eight atoms, and not a random alloy. The insulator was melted and quenched between the faces by the learned potential PET-MAD, with every mass set to 25 u, under restraints that keep the channel whole, its back bonds free of anions, the anions apart and the film unpolarised. Then r²SCAN relaxed it for up to about eight steps at one k-point, with the channel's inner planes held, and lined up the two sides by the potentials at their atoms. The insulator's edges are medians over 6 cells of the glass alone, which PET-MAD quenched and r²SCAN relaxed. They are from PBE0 with 1/ε∞ of exact exchange, in one snapshot of PET-MAD's zero-point and 300 K vibrations. The channel's edges are HSE06's at r²SCAN's lattice, with the valence edge raised as spin–orbit coupling raises r²SCAN's. The code is our DFT code, but for the channel's lattice and spin–orbit shift and the glass's ε∞, which are VASP's.", "check_against_measurements": {"summary": "This method failed its check, against internal photoemission from one group on 12 channels and photoemission from seven groups on silicon. Between channels, a change in the insulator's conduction edge over the channel's valence edge was 0.68 eV off (root mean square), where 0.5 was allowed and predicting no change gives 0.70. A change of insulator was 0.69 eV off for electrons, against 0.64, and 0.87 for holes, against 0.92. Without silica, both were about twice as far off as predicting no change. Against internal photoemission, the conduction edges of insulators other than silica lay 0.5 eV too low on silicon, on average, and 0.5 eV too high on germanium. Barriers for holes were 0.7 eV too high on average, and Al₂O₃'s and HfO₂'s on silicon 0.9 to 2.3 eV too high. Nine of the alloy channels weren't compared, SiGe among them. The channel's gap, which the barrier for electrons subtracts, is unchecked, as are the density, the permittivity and the bonds.", "properties": {}}, "caveats": ["The potential feels no long-range field, and it sets where the ions near the interface end up, and so the interface's dipole. Melting eight pairs again in r²SCAN moved their mean barriers by up to 0.7 eV, and the standard errors leave that out.", "A stack has a gap if r²SCAN gives it over 0.3 eV at its one k-point. The others are averaged in, and the mean is unsound if they are the majority.", "By our own rule, a cell is partly crystallised if its cations' strongest Bragg peak is over half a perfect crystal's. Glassy ones have 0.15 to 0.4 of it, and some lie between.", "The hybrid's gaps of these glasses can miss those of real films by about 2 eV either way. Silica's is 9.9 eV against a measured 8.9 (Afanas'ev and Stesmans, 2000)."], "this_stack": {"electron_barrier_ev": 2.089, "hole_barrier_ev": 1.606, "r2scan_gap_at_one_k_point_ev": 1.569}, "mean_of_all_stacks": {"electron_barrier_ev": 1.767, "hole_barrier_ev": 1.927, "percent_with_a_gap": 100.0}, "partly_crystallised": false, "strongest_bragg_peak_of_the_cations": 0.245, "mean_atom_of_the_channel_faces": {"bonds_to_insulator_anions": 1.938, "bonds_to_insulator_cations": 0.375, "bonds_along_the_face": 0.0, "share_with_under_four_bonds": 0.062}, "largest_force_left_ev_angstrom": 0.163, "quench_ps": 13.8, "structure_from_learned_potential": {"lattice_angstrom": [[11.771, 0.0, 0.0], [0.0, 11.771, 0.0], [0.0, 0.0, 32.593]], "sites_fractional": [["Al", 0.0314, 0.0464, 0.4691], ["In", 0.2457, 0.2413, 0.4486], ["Al", 0.0286, 0.5054, 0.4544], ["In", 0.2447, 0.7355, 0.4442], ["Al", 0.5303, 0.0194, 0.4501], ["In", 0.7296, 0.2321, 0.4304], ["Al", 0.5223, 0.5271, 0.4554], ["In", 0.7349, 0.7391, 0.4527], ["As", 0.116, 0.3715, 0.4051], ["As", 0.3946, 0.1275, 0.4065], ["As", 0.1086, 0.8912, 0.4147], ["As", 0.3972, 0.6241, 0.4047], ["As", 0.6051, 0.3889, 0.4036], ["As", 0.906, 0.1228, 0.4087], ["As", 0.6153, 0.8719, 0.4051], ["As", 0.8889, 0.6246, 0.4114], ["Al", 0.0037, 0.2518, 0.3598], ["In", 0.2497, 0.9997, 0.3635], ["Al", 0.9998, 0.7548, 0.3652], ["In", 0.252, 0.4997, 0.3613], ["Al", 0.4978, 0.252, 0.3596], ["In", 0.7544, 0.9975, 0.3617], ["Al", 0.5025, 0.7521, 0.3594], ["In", 0.7574, 0.5084, 0.3614], ["As", 0.1142, 0.125, 0.316], ["As", 0.3858, 0.375, 0.316], ["As", 0.1142, 0.625, 0.316], ["As", 0.3858, 0.875, 0.316], ["As", 0.6142, 0.125, 0.316], ["As", 0.8858, 0.375, 0.316], ["As", 0.6142, 0.625, 0.316], ["As", 0.8858, 0.875, 0.316], ["Al", 0.0, 0.0, 0.2709], ["In", 0.25, 0.25, 0.2709], ["Al", 0.0, 0.5, 0.2709], ["In", 0.25, 0.75, 0.2709], ["Al", 0.5, 0.0, 0.2709], ["In", 0.75, 0.25, 0.2709], ["Al", 0.5, 0.5, 0.2709], ["In", 0.75, 0.75, 0.2709], ["As", 0.1142, 0.375, 0.2257], ["As", 0.3858, 0.125, 0.2257], ["As", 0.1142, 0.875, 0.2257], ["As", 0.3858, 0.625, 0.2257], ["As", 0.6142, 0.375, 0.2257], ["As", 0.8858, 0.125, 0.2257], ["As", 0.6142, 0.875, 0.2257], ["As", 0.8858, 0.625, 0.2257], ["Al", 0.0, 0.25, 0.1806], ["In", 0.25, 0.0, 0.1806], ["Al", 0.0, 0.75, 0.1806], ["In", 0.25, 0.5, 0.1806], ["Al", 0.5, 0.25, 0.1806], ["In", 0.75, 0.0, 0.1806], ["Al", 0.5, 0.75, 0.1806], ["In", 0.75, 0.5, 0.1806], ["As", 0.1142, 0.125, 0.1354], ["As", 0.3858, 0.375, 0.1354], ["As", 0.1142, 0.625, 0.1354], ["As", 0.3858, 0.875, 0.1354], ["As", 0.6142, 0.125, 0.1354], ["As", 0.8858, 0.375, 0.1354], ["As", 0.6142, 0.625, 0.1354], ["As", 0.8858, 0.875, 0.1354], ["Al", 0.0008, 0.0053, 0.0879], ["In", 0.2508, 0.2468, 0.0867], ["Al", 0.0076, 0.4974, 0.0912], ["In", 0.2529, 0.7465, 0.0875], ["Al", 0.4995, 0.0048, 0.088], ["In", 0.7581, 0.2371, 0.0889], ["Al", 0.4961, 0.5058, 0.0893], ["In", 0.7477, 0.7539, 0.0895], ["As", 0.1162, 0.3805, 0.0416], ["As", 0.3853, 0.1213, 0.0378], ["As", 0.1166, 0.8804, 0.0439], ["As", 0.3946, 0.6327, 0.0365], ["As", 0.6094, 0.3669, 0.05], ["As", 0.8958, 0.129, 0.0351], ["As", 0.6256, 0.8917, 0.0421], ["As", 0.8958, 0.6265, 0.0493], ["Al", 0.9903, 0.2846, 0.9892], ["In", 0.2695, 0.9653, 0.9922], ["Al", 0.9871, 0.7629, 0.0017], ["In", 0.2656, 0.4852, 0.9939], ["Al", 0.4912, 0.2735, 0.9979], ["In", 0.7729, 0.9894, 0.9875], ["Al", 0.5035, 0.7878, 0.9939], ["In", 0.7715, 0.4732, 0.0157], ["O", 0.2464, 0.8126, 0.5783], ["O", 0.8787, 0.3745, 0.9739], ["O", 0.5646, 0.7905, 0.8532], ["N", 0.5039, 0.0168, 0.6162], ["O", 0.2967, 0.2922, 0.5059], ["O", 0.7079, 0.7388, 0.7211], ["Sc", 0.6238, 0.3308, 0.6744], ["O", 0.1202, 0.3758, 0.6438], ["O", 0.9729, 0.994, 0.9027], ["O", 0.858, 0.2496, 0.5603], ["O", 0.3672, 0.6505, 0.6342], ["Sc", 0.1379, 0.3521, 0.8989], ["Sc", 0.7359, 0.738, 0.8438], ["O", 0.0421, 0.2117, 0.8634], ["O", 0.758, 0.6305, 0.5643], ["Sc", 0.6226, 0.4877, 0.8593], ["Sc", 0.8657, 0.9524, 0.7707], ["Sc", 0.7487, 0.8045, 0.5659], ["Sc", 0.5558, 0.2403, 0.8055], ["Sc", 0.6225, 0.5433, 0.5368], ["Sc", 0.5319, 0.7577, 0.7256], ["O", 0.2552, 0.2768, 0.6992], ["Sc", 0.7865, 0.8384, 0.6796], ["Sc", 0.08, 0.0899, 0.8201], ["O", 0.1248, 0.6162, 0.4598], ["Sc", 0.6679, 0.1292, 0.7282], ["O", 0.9383, 0.4448, 0.5946], ["Sc", 0.9681, 0.8232, 0.9171], ["O", 0.6284, 0.6134, 0.4768], ["Sc", 0.6393, 0.4654, 0.7617], ["Sc", 0.2649, 0.7276, 0.6752], ["O", 0.7403, 0.9233, 0.8189], ["Sc", 0.6694, 0.2017, 0.9042], ["O", 0.5295, 0.221, 0.8679], ["O", 0.3547, 0.7766, 0.8867], ["O", 0.2095, 0.0417, 0.8559], ["O", 0.0723, 0.1012, 0.6795], ["Sc", 0.7339, 0.5829, 0.6847], ["O", 0.7866, 0.1623, 0.8585], ["O", 0.5884, 0.7701, 0.9496], ["Sc", 0.3634, 0.6629, 0.5731], ["N", 0.996, 0.9459, 0.8073], ["O", 0.2943, 0.2403, 0.8985], ["O", 0.2314, 0.4444, 0.7619], ["O", 0.3533, 0.5942, 0.8083], ["O", 0.0895, 0.2236, 0.5767], ["O", 0.7432, 0.4473, 0.6457], ["Sc", 0.0194, 0.7113, 0.707], ["Sc", 0.8649, 0.3168, 0.7454], ["O", 0.4784, 0.4636, 0.4996], ["O", 0.7358, 0.3718, 0.8862], ["N", 0.9356, 0.896, 0.7079], ["O", 0.2934, 0.2945, 0.5877], ["Sc", 0.4324, 0.3288, 0.9163], ["Sc", 0.8192, 0.9982, 0.8744], ["O", 0.024, 0.3617, 0.7305], ["O", 0.1414, 0.1991, 0.7796], ["N", 0.0845, 0.7542, 0.8753], ["N", 0.4813, 0.7981, 0.5649], ["Sc", 0.3084, 0.8692, 0.7551], ["O", 0.8059, 0.8263, 0.8925], ["O", 0.8745, 0.112, 0.626], ["O", 0.5832, 0.0855, 0.7799], ["O", 0.5827, 0.4945, 0.7047], ["O", 0.7023, 0.8754, 0.6215], ["O", 0.8046, 0.494, 0.7363], ["O", 0.7384, 0.0098, 0.6877], ["O", 0.7252, 0.0466, 0.9271], ["O", 0.1492, 0.122, 0.4843], ["Sc", 0.6784, 0.0591, 0.6294], ["O", 0.4878, 0.3724, 0.6408], ["Sc", 0.2311, 0.1754, 0.5431], ["Sc", 0.8924, 0.3059, 0.8574], ["O", 0.1945, 0.4052, 0.8433], ["Sc", 0.4994, 0.5433, 0.6423], ["Sc", 0.3874, 0.3907, 0.5455], ["O", 0.3889, 0.3645, 0.9755], ["O", 0.2, 0.97, 0.9329], ["O", 0.7072, 0.6126, 0.8867], ["O", 0.2869, 0.718, 0.5071], ["O", 0.3243, 0.0318, 0.551], ["O", 0.6044, 0.6731, 0.651], ["Sc", 0.1572, 0.4219, 0.7029], ["Sc", 0.9018, 0.6202, 0.6022], ["O", 0.879, 0.6689, 0.6644], ["O", 0.9026, 0.7995, 0.5866], ["O", 0.7009, 0.5675, 0.808], ["O", 0.463, 0.9924, 0.8651], ["Sc", 0.8337, 0.4808, 0.9241], ["O", 0.8107, 0.2534, 0.6873], ["O", 0.0941, 0.7844, 0.6538], ["O", 0.6778, 0.2426, 0.617], ["Sc", 0.1085, 0.9344, 0.6889], ["O", 0.8707, 0.8321, 0.9751], ["Sc", 0.288, 0.1928, 0.7504], ["Sc", 0.1281, 0.3969, 0.5857], ["Sc", 0.7657, 0.0121, 0.5036], ["O", 0.5604, 0.2463, 0.9508], ["N", 0.9181, 0.3859, 0.8036], ["N", 0.0202, 0.461, 0.5074], ["Sc", 0.7443, 0.7057, 0.9391], ["N", 0.6915, 0.0578, 0.5549], ["Sc", 0.6783, 0.2391, 0.5565], ["Sc", 0.1751, 0.2111, 0.6503], ["Sc", 0.8801, 0.5569, 0.7881], ["O", 0.382, 0.2287, 0.8036], ["O", 0.1883, 0.4863, 0.9348], ["N", 0.3596, 0.7114, 0.7277], ["O", 0.1593, 0.5969, 0.6982], ["Sc", 0.3619, 0.1315, 0.8579], ["O", 0.2527, 0.8164, 0.8113], ["O", 0.077, 0.7301, 0.9607], ["O", 0.9093, 0.6357, 0.9252], ["Sc", 0.3604, 0.8641, 0.5269], ["Sc", 0.8819, 0.4063, 0.5386], ["Sc", 0.2724, 0.968, 0.6068], ["Sc", 0.0757, 0.6099, 0.9158], ["Sc", 0.5357, 0.8307, 0.6258], ["Sc", 0.356, 0.435, 0.8245], ["O", 0.7567, 0.8438, 0.5041], ["Sc", 0.9636, 0.1041, 0.5748], ["O", 0.7087, 0.4001, 0.5297], ["O", 0.1558, 0.8176, 0.7309], ["O", 0.3118, 0.1178, 0.6393], ["N", 0.5472, 0.166, 0.6836], ["O", 0.074, 0.2337, 0.9486], ["O", 0.2539, 0.5087, 0.5565], ["O", 0.981, 0.43, 0.8934], ["O", 0.9369, 0.0368, 0.5102], ["Sc", 0.0734, 0.8133, 0.5942], ["Sc", 0.2165, 0.8685, 0.8777], ["O", 0.0985, 0.9891, 0.5938], ["Sc", 0.4466, 0.2183, 0.6205], ["O", 0.8801, 0.7163, 0.813], ["Sc", 0.5705, 0.9466, 0.817], ["Sc", 0.4283, 0.0279, 0.6801], ["O", 0.0449, 0.6376, 0.7687], ["O", 0.5151, 0.8817, 0.6878], ["Sc", 0.1381, 0.5952, 0.5232], ["Sc", 0.1049, 0.0979, 0.9127], ["O", 0.654, 0.0988, 0.4632], ["Sc", 0.0419, 0.7761, 0.8135], ["O", 0.8529, 0.119, 0.7506], ["O", 0.6714, 0.2955, 0.7549], ["O", 0.49, 0.5327, 0.5771], ["O", 0.0569, 0.6448, 0.5741], ["Sc", 0.2334, 0.6185, 0.76], ["Sc", 0.8392, 0.3105, 0.6279], ["Sc", 0.0959, 0.364, 0.7925], ["O", 0.3215, 0.034, 0.7346], ["O", 0.4081, 0.8764, 0.9679], ["O", 0.5318, 0.4118, 0.8057], ["O", 0.2842, 0.9031, 0.6641], ["Sc", 0.5123, 0.0403, 0.5542], ["O", 0.4799, 0.8447, 0.7794], ["O", 0.7194, 0.5533, 0.9633], ["Sc", 0.4051, 0.7407, 0.8287], ["Sc", 0.8998, 0.089, 0.6886], ["Sc", 0.4865, 0.8581, 0.9079], ["O", 0.5016, 0.222, 0.5584], ["O", 0.4722, 0.9638, 0.4938], ["O", 0.4564, 0.458, 0.8785]]}, "structure_after_r2scan": {"lattice_angstrom": [[11.771, 0.0, 0.0], [0.0, 11.771, 0.0], [0.0, 0.0, 32.593]], "sites_fractional": [["Al", 0.0269, 0.0336, 0.4691], ["In", 0.2385, 0.2404, 0.4439], ["Al", 0.007, 0.5086, 0.4521], ["In", 0.2347, 0.7178, 0.4462], ["Al", 0.5253, 0.0145, 0.4547], ["In", 0.7273, 0.2252, 0.4389], ["Al", 0.5225, 0.5213, 0.4572], ["In", 0.7295, 0.7403, 0.4598], ["As", 0.1072, 0.3761, 0.4044], ["As", 0.3959, 0.1256, 0.4074], ["As", 0.1104, 0.8823, 0.4149], ["As", 0.3956, 0.6202, 0.4062], ["As", 0.608, 0.3812, 0.4065], ["As", 0.9006, 0.1205, 0.4104], ["As", 0.6125, 0.8702, 0.4084], ["As", 0.878, 0.6325, 0.4107], ["Al", 0.9993, 0.2494, 0.3602], ["In", 0.2498, 0.9972, 0.3644], ["Al", 0.9985, 0.7539, 0.365], ["In", 0.2511, 0.4986, 0.3612], ["Al", 0.4983, 0.2508, 0.3604], ["In", 0.7511, 0.9951, 0.3633], ["Al", 0.5011, 0.7514, 0.3609], ["In", 0.7537, 0.5048, 0.3623], ["As", 0.1142, 0.125, 0.316], ["As", 0.3858, 0.375, 0.316], ["As", 0.1142, 0.625, 0.316], ["As", 0.3858, 0.875, 0.316], ["As", 0.6142, 0.125, 0.316], ["As", 0.8858, 0.375, 0.316], ["As", 0.6142, 0.625, 0.316], ["As", 0.8858, 0.875, 0.316], ["Al", 0.0, 0.0, 0.2709], ["In", 0.25, 0.25, 0.2709], ["Al", 0.0, 0.5, 0.2709], ["In", 0.25, 0.75, 0.2709], ["Al", 0.5, 0.0, 0.2709], ["In", 0.75, 0.25, 0.2709], ["Al", 0.5, 0.5, 0.2709], ["In", 0.75, 0.75, 0.2709], ["As", 0.1142, 0.375, 0.2257], ["As", 0.3858, 0.125, 0.2257], ["As", 0.1142, 0.875, 0.2257], ["As", 0.3858, 0.625, 0.2257], ["As", 0.6142, 0.375, 0.2257], ["As", 0.8858, 0.125, 0.2257], ["As", 0.6142, 0.875, 0.2257], ["As", 0.8858, 0.625, 0.2257], ["Al", 0.0, 0.25, 0.1806], ["In", 0.25, 0.0, 0.1806], ["Al", 0.0, 0.75, 0.1806], ["In", 0.25, 0.5, 0.1806], ["Al", 0.5, 0.25, 0.1806], ["In", 0.75, 0.0, 0.1806], ["Al", 0.5, 0.75, 0.1806], ["In", 0.75, 0.5, 0.1806], ["As", 0.1142, 0.125, 0.1354], ["As", 0.3858, 0.375, 0.1354], ["As", 0.1142, 0.625, 0.1354], ["As", 0.3858, 0.875, 0.1354], ["As", 0.6142, 0.125, 0.1354], ["As", 0.8858, 0.375, 0.1354], ["As", 0.6142, 0.625, 0.1354], ["As", 0.8858, 0.875, 0.1354], ["Al", 0.9993, 0.0042, 0.088], ["In", 0.2499, 0.2463, 0.0869], ["Al", 0.0073, 0.4966, 0.0917], ["In", 0.2516, 0.7464, 0.0874], ["Al", 0.4977, 0.0044, 0.088], ["In", 0.757, 0.2368, 0.0893], ["Al", 0.4946, 0.5058, 0.0893], ["In", 0.7463, 0.7542, 0.09], ["As", 0.1102, 0.3755, 0.0428], ["As", 0.3791, 0.1171, 0.0386], ["As", 0.1096, 0.8752, 0.0444], ["As", 0.3883, 0.6282, 0.0368], ["As", 0.6039, 0.3629, 0.0518], ["As", 0.8888, 0.123, 0.0364], ["As", 0.6199, 0.8866, 0.0429], ["As", 0.8927, 0.6246, 0.0512], ["Al", 0.9797, 0.2792, 0.9918], ["In", 0.2585, 0.9617, 0.9925], ["Al", 0.9784, 0.7572, 0.002], ["In", 0.2554, 0.4809, 0.9943], ["Al", 0.4828, 0.2714, 0.0002], ["In", 0.764, 0.9813, 0.988], ["Al", 0.4932, 0.7842, 0.9956], ["In", 0.766, 0.4717, 0.0187], ["O", 0.1948, 0.8027, 0.5757], ["O", 0.869, 0.3711, 0.9778], ["O", 0.5454, 0.7781, 0.8559], ["N", 0.4586, 0.0105, 0.621], ["O", 0.2837, 0.2992, 0.5012], ["O", 0.6885, 0.7325, 0.7187], ["Sc", 0.5989, 0.3161, 0.6704], ["O", 0.0962, 0.3518, 0.6459], ["O", 0.9568, 0.9833, 0.9047], ["O", 0.8254, 0.1895, 0.5389], ["O", 0.3291, 0.6393, 0.6321], ["Sc", 0.1211, 0.3409, 0.9016], ["Sc", 0.7154, 0.7266, 0.8452], ["O", 0.0217, 0.201, 0.8677], ["O", 0.7177, 0.6411, 0.5722], ["Sc", 0.6048, 0.4762, 0.8618], ["Sc", 0.8434, 0.9331, 0.772], ["Sc", 0.7222, 0.8202, 0.5739], ["Sc", 0.538, 0.2249, 0.8095], ["Sc", 0.6093, 0.5331, 0.5405], ["Sc", 0.5118, 0.7439, 0.7226], ["O", 0.2267, 0.2557, 0.703], ["Sc", 0.7788, 0.8251, 0.6748], ["Sc", 0.0544, 0.08, 0.8234], ["O", 0.105, 0.6143, 0.4651], ["Sc", 0.6512, 0.1204, 0.7309], ["O", 0.921, 0.417, 0.5921], ["Sc", 0.9518, 0.8121, 0.9171], ["O", 0.6259, 0.6069, 0.4812], ["Sc", 0.6179, 0.4468, 0.7642], ["Sc", 0.2374, 0.7109, 0.6767], ["O", 0.7177, 0.908, 0.8204], ["Sc", 0.654, 0.1903, 0.9067], ["O", 0.5103, 0.2086, 0.8721], ["O", 0.3367, 0.7654, 0.8892], ["O", 0.1875, 0.0331, 0.8576], ["O", 0.0516, 0.077, 0.6975], ["Sc", 0.7056, 0.5726, 0.6892], ["O", 0.7684, 0.1516, 0.8604], ["O", 0.5751, 0.7645, 0.9513], ["Sc", 0.3233, 0.6724, 0.5711], ["N", 0.9677, 0.9353, 0.8119], ["O", 0.2761, 0.229, 0.9019], ["O", 0.214, 0.4277, 0.7635], ["O", 0.3296, 0.5809, 0.8107], ["O", 0.0639, 0.2279, 0.5608], ["O", 0.7339, 0.4554, 0.6442], ["Sc", 0.9931, 0.6896, 0.7093], ["Sc", 0.8427, 0.3066, 0.7503], ["O", 0.4753, 0.4554, 0.5008], ["O", 0.7183, 0.3609, 0.89], ["N", 0.9157, 0.8685, 0.7134], ["O", 0.2741, 0.2932, 0.5817], ["Sc", 0.417, 0.3159, 0.9185], ["Sc", 0.8052, 0.986, 0.8735], ["O", 0.0016, 0.3482, 0.7328], ["O", 0.1179, 0.1924, 0.7851], ["N", 0.0679, 0.7432, 0.8754], ["N", 0.426, 0.8214, 0.5701], ["Sc", 0.2957, 0.8539, 0.7561], ["O", 0.788, 0.8165, 0.8938], ["O", 0.9287, 0.1633, 0.6322], ["O", 0.5622, 0.0723, 0.7816], ["O", 0.5662, 0.4659, 0.7061], ["O", 0.6494, 0.8625, 0.6285], ["O", 0.7814, 0.4825, 0.7396], ["O", 0.732, 0.0063, 0.6844], ["O", 0.7136, 0.037, 0.9291], ["O", 0.1449, 0.1167, 0.4793], ["Sc", 0.63, 0.0484, 0.6354], ["O", 0.4664, 0.3594, 0.6358], ["Sc", 0.2161, 0.1765, 0.5358], ["Sc", 0.8739, 0.2958, 0.861], ["O", 0.1757, 0.3936, 0.846], ["Sc", 0.4619, 0.5341, 0.6393], ["Sc", 0.3542, 0.4073, 0.5417], ["O", 0.3786, 0.3598, 0.9783], ["O", 0.1881, 0.9618, 0.934], ["O", 0.6919, 0.6002, 0.8895], ["O", 0.2839, 0.7118, 0.5077], ["O", 0.2913, 0.0295, 0.5519], ["O", 0.55, 0.663, 0.6607], ["Sc", 0.1367, 0.4045, 0.705], ["Sc", 0.8539, 0.5912, 0.6061], ["O", 0.8562, 0.6492, 0.6676], ["O", 0.8594, 0.8172, 0.608], ["O", 0.6789, 0.5564, 0.8105], ["O", 0.4429, 0.9808, 0.8662], ["Sc", 0.8175, 0.4741, 0.9261], ["O", 0.7852, 0.2491, 0.6926], ["O", 0.0699, 0.7662, 0.6581], ["O", 0.6858, 0.2287, 0.6195], ["Sc", 0.0844, 0.9119, 0.696], ["O", 0.8601, 0.8251, 0.9769], ["Sc", 0.2615, 0.181, 0.7553], ["Sc", 0.1118, 0.3781, 0.5882], ["Sc", 0.7666, 0.0192, 0.5131], ["O", 0.5491, 0.2395, 0.9536], ["N", 0.8984, 0.3774, 0.8075], ["N", 0.9749, 0.4626, 0.5036], ["Sc", 0.7297, 0.6992, 0.9402], ["N", 0.6701, 0.0237, 0.565], ["Sc", 0.6576, 0.2198, 0.5601], ["Sc", 0.126, 0.1825, 0.6593], ["Sc", 0.8585, 0.5475, 0.7906], ["O", 0.3622, 0.2167, 0.8072], ["O", 0.1731, 0.4774, 0.9369], ["N", 0.3397, 0.6921, 0.7279], ["O", 0.1371, 0.5786, 0.7004], ["Sc", 0.3403, 0.1203, 0.8602], ["O", 0.2388, 0.8097, 0.8139], ["O", 0.065, 0.7216, 0.961], ["O", 0.8947, 0.6286, 0.9262], ["Sc", 0.3216, 0.8717, 0.5235], ["Sc", 0.8727, 0.3606, 0.5365], ["Sc", 0.2483, 0.9547, 0.6073], ["Sc", 0.0607, 0.6, 0.9162], ["Sc", 0.487, 0.8244, 0.6319], ["Sc", 0.3372, 0.4217, 0.8265], ["O", 0.7503, 0.8465, 0.5103], ["Sc", 0.9623, 0.0991, 0.5753], ["O", 0.7009, 0.388, 0.5413], ["O", 0.1375, 0.7945, 0.7365], ["O", 0.2674, 0.1113, 0.6396], ["N", 0.5322, 0.155, 0.6845], ["O", 0.0606, 0.2242, 0.9517], ["O", 0.2111, 0.5071, 0.5569], ["O", 0.9641, 0.4198, 0.8969], ["O", 0.9473, 0.0088, 0.5131], ["Sc", 0.032, 0.806, 0.6003], ["Sc", 0.2007, 0.8588, 0.8774], ["O", 0.0706, 0.9843, 0.6025], ["Sc", 0.4014, 0.2081, 0.6162], ["O", 0.8595, 0.7085, 0.8137], ["Sc", 0.5483, 0.9312, 0.8174], ["Sc", 0.3929, 0.0269, 0.6829], ["O", 0.0233, 0.6168, 0.7719], ["O", 0.4791, 0.8832, 0.6937], ["Sc", 0.082, 0.5879, 0.5268], ["Sc", 0.0883, 0.0878, 0.9147], ["O", 0.6467, 0.0929, 0.472], ["Sc", 0.0226, 0.7657, 0.8137], ["O", 0.8302, 0.1035, 0.7525], ["O", 0.658, 0.2786, 0.7632], ["O", 0.4597, 0.5391, 0.5753], ["O", 0.9933, 0.6482, 0.5749], ["Sc", 0.2138, 0.6039, 0.7607], ["Sc", 0.8339, 0.3131, 0.6367], ["Sc", 0.0762, 0.358, 0.7949], ["O", 0.296, 0.0224, 0.7389], ["O", 0.3975, 0.8734, 0.9704], ["O", 0.5124, 0.3968, 0.8092], ["O", 0.2602, 0.8876, 0.6652], ["Sc", 0.4892, 0.0118, 0.5581], ["O", 0.4609, 0.8237, 0.7812], ["O", 0.7094, 0.5499, 0.9672], ["Sc", 0.3863, 0.7264, 0.8309], ["Sc", 0.8815, 0.09, 0.6919], ["Sc", 0.4694, 0.8479, 0.9088], ["O", 0.488, 0.1931, 0.5619], ["O", 0.4499, 0.9593, 0.495], ["O", 0.4384, 0.4462, 0.8814]]}, "definitions": "The barrier for holes is the channel's valence edge less the insulator's, and that for electrons is the insulator's conduction edge less the channel's. By our own rule, the glass's valence edge passes over one filled level for every 20 anions, which in oxides usually puts it 0.2 to 0.7 eV under the highest, and with nitrogen can put it further. Its conduction edge passes over up to as many empty levels that are spread over fewer than ten atoms.", "run_times": ["r²SCAN and HSE06 on the channel's crystal in our DFT code (8 atoms): 322 s on 16 vCPUs (Intel Xeon).", "melt, quench and vibrations of the glass with PET-MAD, 6 runs (107 atoms): 2,250 to 2,379 s each on 4 vCPUs (AMD EPYC).", "r²SCAN relaxation of the glass in our DFT code, 6 runs (107 atoms): 133 to 619 s each on 16 vCPUs (AMD EPYC, Intel Xeon).", "levels of the glass in our DFT code, once with HSE06 and twice with dielectric-dependent PBE0, 6 runs (107 atoms): 190 to 621 s each on 16 vCPUs (AMD EPYC, Intel Xeon).", "melt and quench of the insulator on the channel with PET-MAD, 10 runs (250 atoms): 735 to 2,441 s each on 16 vCPUs (AMD EPYC, Intel Xeon).", "r²SCAN relaxation of the stack in our DFT code, 10 runs (250 atoms): 259 to 1,109 s each on 16 vCPUs (AMD EPYC, Intel Xeon)."]}